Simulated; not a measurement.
{"title": "First ligand exchange, on hydroxylated bixbyite In₂O₃(111), with 3.4 bridging OH per nm²: In(EtCp) binds at O–H and loses EtCp as EtCpH", "sort": "first ligand exchange", "process": "Steps of this sort occur in a precursor's half-cycle of atomic layer deposition. These molecules and this surface are one of many combinations that were calculated for comparison, and need not be a working process.", "equation": "O–H* + In(EtCp) → O–In* + EtCpH", "notation": "A star marks what is bound to the surface. EtCp is ethylcyclopentadienyl.", "surface": "hydroxylated bixbyite In₂O₃(111), with 3.4 bridging OH per nm²", "molecules": ["In(EtCp), (ethylcyclopentadienyl)indium", "EtCpH, 1-ethylcyclopentadiene"], "series": [{"series": "on several surfaces: In(EtCp) binds at X–H and loses EtCp as EtCpH", "what_changes": "the surface", "here": "hydroxylated bixbyite In₂O₃(111), with 3.4 bridging OH per nm²"}, {"series": "on hydroxylated bixbyite In₂O₃(111), with 3.4 bridging OH per nm²: InL binds at O–H and loses L as HL", "what_changes": "the ligand L", "here": "EtCp"}], "method": {"slab": "The slab was cut from the bulk crystal, with 3 trilayers, of which the lowest is held. Water was split on it, at places that were sought with the learned potential PET-MAD and ranked in r²SCAN+rVV10. Its back has the same ending, which is held too. The cell has r²SCAN+rVV10's own lattice constants. For this record DFT relaxed all but the 49 held atoms of the slab's 138 (In₄₈H₁₂O₇₈), in a periodic cell of 14.32 by 14.32 Å at 120° (1.78 nm²) that is 27.5 Å high.", "dft": "Plane-wave PAW DFT in our DFT code, with a cutoff of 540 eV (around which the plane waves fade out), the Γ point alone, Gaussian smearing of 0.01 eV and a dipole correction. Each gas is one molecule in a box, at the same cutoff. Structures were converged on r²SCAN+rVV10's own forces, to 0.03 eV/Å unless a doubt says otherwise, by our optimiser, in which a learned potential only chooses the next point. Each energy is then a single point with a search for lower electronic states, magnetic ones included. The values in HSE06-D3(BJ), rev-vdW-DF2 and RPBE are such single points on r²SCAN+rVV10's structures, and not those methods' own minima or saddles. RPBE has no dispersion term, so can put a state that dispersion binds, as it does a large adsorbed molecule, far too high.", "search": "Paths were searched with the potential PET-MAD (PET-MAD-S 1.6, learned from r²SCAN without spin), with D3(BJ) added. From 28 choices of reacting atoms it relaxed 224 poses with the bonds half made, tried to climb from 32 of them to saddles, and drove the bonds from 20 other starts, and found 20 paths, repeats included. The choices were of these sorts: at an OH bonded to two In, with that group's own hydrogen; at an OH bonded to three In, with that group's own hydrogen; at an OH bonded to three In, with the proton of a neighbour, an OH bonded to three In; at an OH bonded to three In, with the proton of a neighbour, an OH bonded to two In; at an OH bonded to two In, with the proton of a neighbour, an OH bonded to three In; at an O atom bonded to three In, with the proton of a neighbour, an OH bonded to two In; at an OH bonded to two In, with that group's own hydrogen, from a start that also touches an O atom bonded to four In; at an OH bonded to three In, with that group's own hydrogen, from a start that also touches an OH bonded to three In; and 2 more. A second learned potential made 192 further searches for saddles and relaxed 200 poses of the adsorbed gas. The path that is given began as the second potential's proposal. 7 of the lowest paths were then tried in DFT. The record gives one that runs downhill from the gas if there is one, and otherwise the lowest, preferring those without side reactions. Each saddle has a negative curvature in DFT, and was followed down on both sides. A lower path, or another reaction altogether, may exist. Any barrier between the gas and the path's start wasn't searched for in DFT.", "zero_point_terms": "They are harmonic, from the vibrations of 20 atoms at and around the reacting bonds, with all the others held. Each is for r²SCAN+rVV10's own states, and needn't suit a method whose value is between others. None is given for a value whose free molecule isn't wholly among those atoms.", "warnings": "The optimiser's points go through the program's interface for dynamics, which can warn of a trajectory's energy whenever the search jumps to an unrelated structure. A real change of electronic state at a given structure shows against its single point, and is then listed as a doubt."}, "known_errors": ["This sort of step missed our check against measurements. Against 4 measured apparent activation energies, of silanes with silica's OH and of water with Al–CH₃, with zero-point terms added, r²SCAN+rVV10 was off by 0.27 eV on average (31% of their mean size), and too low in 2. On the same structures the error was 0.26 eV (30%) in HSE06-D3(BJ), 0.28 eV (33%) in rev-vdW-DF2, 0.48 eV (56%) in RPBE. Of 5 differences over 0.3 eV between those cases, r²SCAN+rVV10 had the right sign in 3, and was off by 0.45 eV (55%) on average. One reference was measured in supercritical CO₂, and one is our slope through two measured rates. No barrier of a metal precursor, or on a nitride, was checked. As a rough test of energies, one molecule's ligand exchanges in r²SCAN+rVV10 released this share of a whole cycle's measured heat, which includes the film's condensation: 72% for Al₂O₃.", "In 97 random steps of this kind, searched with one potential, a second search with twice the tries found a path more than 0.1 eV lower, or one with no barrier, in 16, where barriers averaged 0.9 eV. Three slower ones hadn't ended, and neither search can find a mechanism that wasn't among its routes.", "On our structures, mostly of non-metals, VASP's single points repeated 133 of r²SCAN+rVV10's barriers to 0.008 eV on average (1% of their mean size), and 159 reaction energies to 0.012 eV (1%). A finer k-mesh moved such values by under 0.01 eV on average (under 1%), and by 0.17 eV at most.", "Energies are electronic ones, extrapolated to no smearing, with no zero-point, thermal or entropy terms and no spin–orbit coupling. They hold for this slab and coverage, and the slab's size wasn't varied for this case."], "doubts": ["Some of these results are doubtful; see the notes after them."], "reacting_bonds": {"site_and_mechanism": "at an OH bonded to two In, with that group's own hydrogen, from a start that also touches an O atom bonded to three In (as the search began, since a pair that it drew together doesn't meet on the path)", "bonds_to_form": ["H137–C144", "In139–O132"], "bonds_to_break": ["O132–H137"], "pairs_that_the_search_drew_together": ["In139–O121"], "bonds_free_to_break_or_stay": ["In139–C140", "In139–C141", "In139–C144", "In139–C145", "In139–C146"]}, "outcome": "One saddle was found on the path. The path's largest rise is from the adsorbed complex to the products apart.", "values": [{"quantity": "barrier", "definition": "The energy of the saddle less that of the adsorbed complex. The path itself starts 0.76 eV above the latter, and no barrier between those two was calculated.", "eV": null}, {"quantity": "saddle's energy from the gas", "definition": "The energy of the saddle less that of the reactants apart. It's negative where the saddle lies below the gas's level.", "eV": {"r²SCAN+rVV10": -0.31, "HSE06-D3(BJ)": -0.33, "rev-vdW-DF2": -0.23, "RPBE": 1.07}, "agreement": "The slab's 3 methods with dispersion agree on the sign, and span 0.10 eV, or 32% of r²SCAN+rVV10's value. RPBE, without dispersion, has the opposite sign to r²SCAN+rVV10."}, {"quantity": "reverse barrier", "definition": "The energy of the saddle less that of the path's end.", "eV": {"r²SCAN+rVV10": 0.14, "HSE06-D3(BJ)": 0.22, "rev-vdW-DF2": 0.14, "RPBE": 0.27}, "agreement": "The slab's 3 methods with dispersion span 0.08 eV, or 57% of r²SCAN+rVV10's value.", "zero_point_term_to_add_eV": {"r²SCAN+rVV10": -0.11}}, {"quantity": "largest rise", "definition": "Each method's own largest rise from one state to a later one, between the reactants and the products, among the states that it calculated. In r²SCAN+rVV10 it's from the adsorbed complex to the products apart.", "eV": null}, {"quantity": "adsorption energy", "definition": "The energy of the adsorbed complex less that of the reactants apart. It's negative where the gas binds. The value includes a change in the gas, in which In139–C140 and In139–C146 parted. Only places near the reacting sites were searched.", "eV": null}, {"quantity": "reaction energy", "definition": "The energy of the products apart less that of the reactants apart. It's negative where the step releases energy. The surface after was relaxed from this path's end, and may not be in its lowest form.", "eV": {"r²SCAN+rVV10": 0.27, "HSE06-D3(BJ)": 0.33, "rev-vdW-DF2": 0.18, "RPBE": 0.32}, "agreement": "The slab's 3 methods with dispersion agree on the sign, and span 0.15 eV, or 56% of r²SCAN+rVV10's value. RPBE, without dispersion, has the same sign as r²SCAN+rVV10."}, {"quantity": "reaction energy to the lowest product found", "definition": "The same equation's energy, to the lowest product of a separate search over sites and conformers, which a learned potential proposed and DFT relaxed. No path to that product was calculated. This case's series take this value. Its route or site, before it relaxed: at an OH bonded to three In, with the proton of a neighbour, an OH bonded to three In. In it O128 is bonded to In108, In139, In105 and In115; O129 is bonded to H134, In108, In116 and In106; H134 is bonded to O129; In139 is bonded to O128 and O130.", "eV": {"r²SCAN+rVV10": -0.19, "HSE06-D3(BJ)": -0.23, "rev-vdW-DF2": -0.21, "RPBE": -0.1}, "agreement": "The slab's 3 methods with dispersion agree on the sign, and span 0.04 eV, or 21% of r²SCAN+rVV10's value. RPBE, without dispersion, has the same sign as r²SCAN+rVV10."}, {"quantity": "reaction energy before anything leaves", "definition": "The energy of the path's end less that of the reactants apart.", "eV": {"r²SCAN+rVV10": -0.45, "HSE06-D3(BJ)": -0.56, "rev-vdW-DF2": -0.37, "RPBE": 0.8}, "agreement": "The slab's 3 methods with dispersion agree on the sign, and span 0.19 eV, or 42% of r²SCAN+rVV10's value. RPBE, without dispersion, has the opposite sign to r²SCAN+rVV10."}, {"quantity": "desorption energy of what leaves", "definition": "The energy of the products apart less that of the path's end. It includes the surface's relaxation afterwards, and no barrier to it was searched for.", "eV": {"r²SCAN+rVV10": 0.72, "HSE06-D3(BJ)": 0.89, "rev-vdW-DF2": 0.54, "RPBE": -0.48}, "agreement": "The slab's 3 methods with dispersion agree on the sign, and span 0.35 eV, or 49% of r²SCAN+rVV10's value. RPBE, without dispersion, has the opposite sign to r²SCAN+rVV10."}], "rate_constants": {"about": "log₁₀ of rates in s⁻¹ over one saddle at one site, by harmonic transition-state theory. Each takes its method's energies, and r²SCAN+rVV10's quantum vibrations of the atoms that the zero-point terms cover, with those under 50 cm⁻¹ raised to that. The spread is that of the methods with dispersion. It isn't the whole error, since tunnelling, other paths, anharmonic motion and the other atoms' entropy are left out. None is given where a barrier is too low for the theory, or from a molecule that the method binds by under 3kT. They haven't been checked against measurements, and aren't rates of growth or etching.", "tables": [{"of": "Backwards from the path's end over the saddle. The molecule can desorb instead, so this doesn't rank gases by how readily they react.", "rates": [{"celsius": 100, "log10_per_second": {"r²SCAN+rVV10": null, "HSE06-D3(BJ)": 10.9, "rev-vdW-DF2": 12.0, "RPBE": null}}, {"celsius": 200, "log10_per_second": {"r²SCAN+rVV10": null, "HSE06-D3(BJ)": 11.2, "rev-vdW-DF2": null, "RPBE": null}}, {"celsius": 300, "log10_per_second": {"r²SCAN+rVV10": null, "HSE06-D3(BJ)": 11.5, "rev-vdW-DF2": 12.2, "RPBE": null}}, {"celsius": 400, "log10_per_second": {"r²SCAN+rVV10": null, "HSE06-D3(BJ)": 11.6, "rev-vdW-DF2": 12.2, "RPBE": null}}]}]}, "notes": ["HSE06-D3(BJ)'s values are less sure, since the program warned of the saddle and the adsorbed complex (dispersion reference change, gap may close)."], "states": {"about": "All of these are r²SCAN+rVV10's, unless a key names another method. An atom's number is its place in the cell, and a bonded neighbour is any atom within about 1.3 times the sum of the covalent radii, which at a saddle can be a mere contact. Energies count from the surface before the step, with any arriving gas far away. An imaginary wavenumber is from DFT's curvature along a direction that the optimiser's model gave, so its size is a lower limit. Stiff vibrations are the harmonic ones above 1300 cm⁻¹, of the atoms around the reacting bonds alone. A slab's gap and edges are those of the whole thin slab at its k-points, surface states and underside included, so they aren't the material's own. Where a molecule has no bound empty level, its LUMO is a state of its box. The dipole is the whole cell's, and is positive where its positive end is on top.", "in_order": [{"state": "the surface before the step", "is": "a minimum", "lengths_Å": {"O132–H137": 0.96}, "stiff_vibrations_per_cm": [3833], "bonded_neighbours_Å": {"O121": "In113 2.13, In112 2.14, In110 2.21", "O132": "H137 0.96, In117 2.24, In110 2.29", "H137": "O132 0.96"}, "bader_charges_e": {"O121": -1.27, "O132": -1.25, "H137": 0.55}, "gap_eV": {"r²SCAN+rVV10": 1.77, "HSE06-D3(BJ)": 2.74}, "band_edges_from_the_vacuum_eV": {"r²SCAN+rVV10": {"highest_filled": -5.77, "lowest_empty": -4.0}, "HSE06-D3(BJ)": {"highest_filled": -6.43, "lowest_empty": -3.69}}, "dipole_e_Å": 0.02}, {"state": "the arriving gas", "is": "a molecule of InC₇H₉", "lengths_Å": {"In139–C140": 2.6, "In139–C141": 2.62, "In139–C144": 2.6, "In139–C145": 2.6, "In139–C146": 2.6}, "bonded_neighbours_Å": {"In139": "C146 2.60, C145 2.60, C140 2.60, C144 2.60, C141 2.62", "C140": "H147 1.08, C146 1.42, C141 1.42, In139 2.60", "C141": "C144 1.42, C140 1.42, C142 1.50, In139 2.62", "C144": "H153 1.08, C145 1.42, C141 1.42, In139 2.60", "C145": "H154 1.08, C146 1.41, C144 1.42, In139 2.60", "C146": "H155 1.08, C145 1.41, C140 1.42, In139 2.60"}, "bader_charges_e": {"In139": 0.52, "C140": -0.15, "C141": -0.11, "C144": -0.15, "C145": -0.14, "C146": -0.14}, "homo_lumo_gap_eV": {"r²SCAN+rVV10": 4.56, "HSE06-D3(BJ)": 4.96}}, {"state": "the adsorbed complex", "is": "a minimum off the path, the lowest that was found with the gas whole, which may lie at another site", "lengths_Å": {"In139–C140": 3.42, "In139–C141": 2.8, "In139–C144": 2.22, "In139–C145": 2.78, "In139–C146": 3.41, "In139–O125": 2.11, "In139–O119": 2.16}, "bonded_neighbours_Å": {"O119": "In139 2.16, In105 2.24, In104 2.26, In110 2.27", "O125": "In139 2.11, In112 2.23, In105 2.23, In116 2.40", "In139": "O125 2.11, O119 2.16, O121 2.17, C144 2.22", "C140": "H147 1.08, C141 1.38, C146 1.43", "C141": "C140 1.38, C144 1.46, C142 1.50", "C144": "H153 1.09, C141 1.46, C145 1.46, In139 2.22", "C145": "H154 1.08, C146 1.37, C144 1.46", "C146": "H155 1.08, C145 1.37, C140 1.43"}, "bader_charges_e": {"O119": -1.29, "O125": -1.29, "In139": 1.55, "C140": -0.08, "C141": -0.08, "C144": -0.27, "C145": -0.1, "C146": -0.04, "sum over the atoms from the gas": 1.13}, "gap_eV": {"r²SCAN+rVV10": 1.01, "HSE06-D3(BJ)": 1.08}, "dipole_e_Å": 0.41, "other_bonds_since_the_reactants": "O119–In139 and O125–In139 formed"}, {"state": "the path's start", "is": "a minimum", "energy_eV": -0.91, "lengths_Å": {"H137–C144": 1.96, "In139–O132": 2.24, "O132–H137": 0.99, "In139–O121": 3.22, "In139–C140": 2.65, "In139–C141": 3.35, "In139–C144": 3.71, "In139–C145": 3.36, "In139–C146": 2.68}, "other_bonds_since_the_reactants": "In113–In139 formed"}, {"state": "the saddle", "is": "a saddle", "energy_eV": -0.31, "lengths_Å": {"H137–C144": 1.27, "In139–O132": 2.14, "O132–H137": 1.42, "In139–O121": 3.25, "In139–C140": 2.88, "In139–C141": 3.29, "In139–C144": 3.6, "In139–C145": 3.56, "In139–C146": 3.09}, "angles_deg": {"O132–H137–C144": 164, "In139–C144–H137": 45, "H137–O132–In139": 104, "C140–In139–O132": 86, "C141–In139–O132": 64, "C144–In139–O132": 47, "C145–In139–O132": 62, "C146–In139–O132": 83}, "imaginary_wavenumber_per_cm": 724, "bonded_neighbours_Å": {"O121": "In113 2.14, In112 2.16, In110 2.23", "O132": "In139 2.14, In117 2.24, In110 2.27", "H137": "C144 1.27", "In139": "O132 2.14, In113 3.53", "C140": "H147 1.08, C141 1.38, C146 1.45", "C141": "C140 1.38, C144 1.46, C142 1.49", "C144": "H153 1.09, H137 1.27, C141 1.46, C145 1.46", "C145": "H154 1.08, C146 1.37, C144 1.46", "C146": "H155 1.08, C145 1.37, C140 1.45"}, "bader_charges_e": {"O121": -1.27, "O132": -1.24, "H137": 0.34, "In139": 0.72, "C140": -0.13, "C141": -0.04, "C144": -0.18, "C145": -0.06, "C146": -0.09}, "gap_eV": {"r²SCAN+rVV10": 1.12, "HSE06-D3(BJ)": 1.72}, "dipole_e_Å": -0.11, "other_bonds_since_the_reactants": "In113–In139 formed"}, {"state": "the path's end", "is": "a minimum", "energy_eV": -0.45, "lengths_Å": {"H137–C144": 1.11, "In139–O132": 2.08, "O132–H137": 2.07, "In139–O121": 3.16, "In139–C140": 3.22, "In139–C141": 3.47, "In139–C144": 3.89, "In139–C145": 3.95, "In139–C146": 3.56}, "bonded_neighbours_Å": {"O121": "In113 2.14, In112 2.16, In110 2.24", "O132": "In139 2.08, In117 2.21, In110 2.22", "H137": "C144 1.11", "In139": "O132 2.08, In110 3.52, In113 3.56", "C140": "H147 1.08, C141 1.36, C146 1.46", "C141": "C140 1.36, C142 1.49, C144 1.49", "C144": "H153 1.09, H137 1.11, C145 1.49, C141 1.49", "C145": "H154 1.08, C146 1.35, C144 1.49", "C146": "H155 1.08, C145 1.35, C140 1.46"}, "bader_charges_e": {"O121": -1.27, "O132": -1.27, "H137": 0.09, "In139": 0.72, "C140": -0.09, "C141": -0.04, "C144": -0.03, "C145": -0.06, "C146": -0.06}, "gap_eV": {"r²SCAN+rVV10": 1.29, "HSE06-D3(BJ)": 1.87}, "dipole_e_Å": 0.01, "other_bonds_since_the_reactants": "In113–In139 formed"}, {"state": "the surface after the step", "is": "a minimum", "lengths_Å": {"In139–O132": 2.12, "In139–O121": 2.42}, "bonded_neighbours_Å": {"O121": "In113 2.18, In112 2.21, In110 2.34, In139 2.42", "O132": "In139 2.12, In110 2.19, In117 2.22", "In139": "O132 2.12, O121 2.42"}, "bader_charges_e": {"O121": -1.28, "O132": -1.27, "In139": 0.74}, "gap_eV": {"r²SCAN+rVV10": 1.08, "HSE06-D3(BJ)": 1.54}, "band_edges_from_the_vacuum_eV": {"r²SCAN+rVV10": {"highest_filled": -5.21, "lowest_empty": -4.14}, "HSE06-D3(BJ)": {"highest_filled": -5.42, "lowest_empty": -3.88}}, "dipole_e_Å": -0.16}, {"state": "the leaving gas", "is": "a molecule of C₇H₁₀", "lengths_Å": {"H137–C144": 1.1}, "bonded_neighbours_Å": {"H137": "C144 1.10", "C140": "H147 1.08, C141 1.35, C146 1.46", "C141": "C140 1.35, C142 1.49, C144 1.50", "C144": "H137 1.10, H153 1.10, C145 1.50, C141 1.50", "C145": "H154 1.08, C146 1.35, C144 1.50", "C146": "H155 1.08, C145 1.35, C140 1.46"}, "bader_charges_e": {"H137": 0.02, "C140": -0.05, "C141": -0.04, "C144": 0.01, "C145": -0.05, "C146": -0.04}, "homo_lumo_gap_eV": {"r²SCAN+rVV10": 3.97, "HSE06-D3(BJ)": 4.78}}]}, "structures": {"about": "Positions in Å of the reacting groups and the atoms that hold them, with the vacuum along +z. The slab is periodic in its plane, so two bonded atoms may be printed a cell apart. The minima and saddles are r²SCAN+rVV10's.", "the path's start": "In110 3.53 6.07 14.26; In112 7.28 6.29 14.46; In113 5.25 3.15 14.47; In117 1.88 2.90 14.39; O121 5.45 5.25 14.92; O132 2.36 4.68 15.75; H137 1.61 5.07 16.26; In139 3.75 4.09 17.40; C140 2.24 5.65 18.92; C141 1.40 6.39 18.06; C142 1.62 7.80 17.62; C143 0.39 8.47 17.01; C144 0.34 5.53 17.68; C145 0.53 4.27 18.32; C146 1.69 4.33 19.09; H147 3.05 6.07 19.51; H148 2.44 7.85 16.89; H149 1.96 8.39 18.48; H150 -0.45 8.48 17.71; H151 0.05 7.94 16.12; H152 0.61 9.50 16.72; H153 -0.53 5.80 17.10; H154 -0.17 3.44 18.28; H155 2.03 3.60 19.80", "the saddle": "In110 3.48 6.03 14.30; In112 7.27 6.28 14.46; In113 5.25 3.15 14.44; In117 1.89 2.94 14.44; O121 5.45 5.22 14.94; O132 2.34 4.71 15.75; H137 1.19 5.27 16.37; In139 3.60 4.16 17.39; C140 1.74 5.62 19.04; C141 1.32 6.44 18.02; C142 1.87 7.77 17.63; C143 0.84 8.73 17.04; C144 0.35 5.69 17.22; C145 0.09 4.45 17.97; C146 0.97 4.39 19.01; H147 2.48 5.88 19.79; H148 2.67 7.64 16.89; H149 2.35 8.23 18.50; H150 0.03 8.94 17.75; H151 0.37 8.30 16.15; H152 1.29 9.68 16.76; H153 -0.49 6.19 16.73; H154 -0.67 3.73 17.71; H155 1.07 3.58 19.73"}, "notes_on_the_results": {"doubts": ["The path's start lies 0.76 eV above the adsorbed complex. No path up to it was converged, so a higher saddle may lie there. Or a much easier way may start from that complex.", "The path starts where In139–C144 parted already. No path up to there was converged, so a higher saddle may come first."]}, "run_times": ["search for the step's paths with the learned potential PET-MAD and D3(BJ) (155 atoms): 3,424 s on 16 vCPUs (Intel Xeon).", "first guesses at the step's saddles with the learned potential PET-MAD and D3(BJ) (155 atoms): 449 s on 16 vCPUs (Intel Xeon).", "searches for saddles and their ends with a learned potential, and not DFT, 3 runs (155 atoms): 19 to 196 s each on one shared H100.", "turning groups about their bonds, with no energies: 3 s on 4 vCPUs (Intel Xeon).", "relaxations with a learned potential, and not DFT, 2 runs (138 to 155 atoms): 25 to 39 s each on one shared H100.", "checks of the proposed structures with the learned potential PET-MAD and D3(BJ), 2 runs (155 atoms): 83 to 449 s each on 8 vCPUs (AMD EPYC).", "r²SCAN+rVV10 relaxation in our DFT code, with the learned potential PET-MAD choosing the steps, 10 runs (138 to 155 atoms): 57 to 526 s each on 16 vCPUs (AMD EPYC, Intel Xeon).", "r²SCAN+rVV10 single point in our DFT code, with a search for lower electronic states, 13 runs (138 to 155 atoms): 74 to 543 s each on 16 vCPUs (AMD EPYC, AMD EPYC 9755, Intel Xeon).", "r²SCAN+rVV10 relaxation of a molecule in our DFT code, with the learned potential PET-MAD choosing the steps, 3 runs (17 atoms): 37 to 72 s each on 8 vCPUs (AMD EPYC, Intel Xeon).", "r²SCAN+rVV10 single point of a molecule in our DFT code, with a search for lower electronic states, 3 runs (17 atoms): 70 to 75 s each on 8 vCPUs (AMD EPYC 9755, Intel Xeon).", "r²SCAN+rVV10 search for saddles and their ends in our DFT code, with the learned potential PET-MAD choosing the steps, 3 runs (155 atoms): 1,925 to 3,427 s each on 16 vCPUs (AMD EPYC, Intel Xeon).", "search for the lowest product with the learned potential PET-MAD and D3(BJ) (155 atoms): 702 s on 16 vCPUs (AMD EPYC).", "rev-vdW-DF2 single point in our DFT code, with a search for lower electronic states, 2 runs (138 atoms): 52 to 68 s each on 16 vCPUs (AMD EPYC).", "RPBE single point in our DFT code, with a search for lower electronic states, 2 runs (138 atoms): 53 to 136 s each on 16 vCPUs (AMD EPYC, Intel Xeon).", "HSE06-D3(BJ) single point in our DFT code, with a search for lower electronic states (138 atoms): 27 s on one H100.", "ωB97M-V single point in our DFT code, with a search for lower electronic states (138 atoms): 39 s on one H100.", "rev-vdW-DF2 single point of a molecule in our DFT code, with a search for lower electronic states, 2 runs (17 atoms): 37 to 44 s each on 8 vCPUs (AMD EPYC).", "RPBE single point of a molecule in our DFT code, with a search for lower electronic states, 2 runs (17 atoms): 11 to 15 s each on 8 vCPUs (AMD EPYC).", "HSE06-D3(BJ) single point of a molecule in our DFT code, with a search for lower electronic states (17 atoms): 10 s on one H100.", "HSE06-D3(BJ) single point of a molecule in our DFT code, with a search for lower electronic states (17 atoms): 32 s on 8 vCPUs (AMD EPYC).", "HSE06-D3(BJ) single point in our DFT code, with a search for lower electronic states (138 atoms): 20 s on one H200.", "rev-vdW-DF2 single points on 4 structures in our DFT code, with a search for lower electronic states (155 atoms): 462 s on 16 vCPUs (AMD EPYC).", "RPBE single points on 4 structures in our DFT code, with a search for lower electronic states (155 atoms): 312 s on 16 vCPUs (AMD EPYC).", "HSE06-D3(BJ) single points on 4 structures in our DFT code, with a search for lower electronic states (155 atoms): 104 s on one H100.", "r²SCAN+rVV10 force constants by finite differences in our DFT code, 5 runs (138 to 155 atoms): 429 to 2,238 s each on 16 vCPUs (AMD EPYC, Intel Xeon).", "r²SCAN+rVV10 force constants by finite differences in our DFT code, 2 runs (17 atoms): 309 to 402 s each on 8 vCPUs (AMD EPYC)."]}